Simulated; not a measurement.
{"formula": "K3NbS4", "space_group": "Pnma", "property": "surface energy and band edges", "of": {"face": "(0 1 1)", "termination": "S, with KS at 1.02 Å beneath it as cut"}, "method": {"name": "r²SCAN+rVV10 on a slab, with HSE06 for the band edges that are marked so", "program": "dft", "known_error": "In our tests on ten faces, ionisation energies were on average 0.4 eV off in HSE06 and 0.8 in r²SCAN, and up to 1.1 and 1.7 too low (MgO), and seven faces' affinities 0.3 and 0.4 eV off on average, and up to 0.9 and 1.2; the surface energy is untested."}, "notes": ["The cut breaks 15.3 K–S (3.21 to 3.66 Å) bonds per nm², for the two new faces together.", "The slab is bare and stoichiometric. A learned potential (PET-OMat) chose its cut and starting positions, from which r²SCAN+rVV10 relaxed it, with its middle held. A reconstruction may have been missed.", "The remaining notes are on the crystal's structure and ground state.", "The gap in r²SCAN+rVV10 is typically 20 to 30% too narrow, by our tests."], "values": {"surface_energy_J_per_m2": 0.31, "ionisation_energy_eV": 5.6, "electron_affinity_eV": 2.92, "ionisation_energy_hse06_eV": 5.94, "electron_affinity_hse06_eV": 2.63, "gap_at_face_eV": 2.68, "tensile_surface_stress_averaged_over_directions_N_per_m": -0.2, "outer_atoms_move_out_from_slab_middle_A": {"S": -0.14}}, "structure": {"cell": {"a": 9.24, "b": 10.614, "c": 9.349}, "sites": [["K", "4c", 0.1346, 0.25, 0.0827], ["K", "8d", 0.0564, 0.5443, 0.289], ["Nb", "4c", 0.2138, 0.25, 0.5139], ["S", "4c", 0.1916, 0.25, 0.7561], ["S", "4c", 0.4879, 0.25, 0.0852], ["S", "8d", 0.1661, 0.5726, 0.9479]], "relaxed_in": "r²SCAN+rVV10", "starting_structure": "a calculated one from the Materials Project", "slab": {"atoms": 96, "thickness_A": 21.0, "surface_cell": {"a": 9.24, "b": 14.14, "gamma": 90.0}}}, "ground_state": {"method": "r²SCAN+rVV10", "program": "dft", "energy_above_hull_meV_per_atom": 0, "magnetic_order": "none"}, "notes_on_the_results": {"notes": ["Another cut of this face gives 0.36 J/m²."]}, "run_times": {"this_property": ["The learned potential PET-OMat, first guess at the structure, which DFT may not use (32 atoms): 14 s on 4 vCPUs (AMD EPYC).", "The learned potential PET-OMat, screening and relaxations of candidate slabs, 3 runs (at most 128 atoms): from 51 s (1 face) to 12 min (14 faces) on 16 vCPUs (AMD EPYC), summing to 15 min.", "r²SCAN+rVV10 relaxation in a fixed cell, 12 runs (4 k-points, cell with vacuum): from 36 s (32 atoms, 6 steps) to 2.0 min (96 atoms, 6 steps) on 16 vCPUs (Intel Xeon), summing to 16 min.", "r²SCAN+rVV10 single point, 21 runs: from 14 s (32 atoms, 18 k-points) to 2.2 min (96 atoms, 6 k-points, cell with vacuum) on 16 vCPUs, summing to 15 min.", "r²SCAN+rVV10 single point with band energies, 7 runs: from 12 s (32 atoms, 3×3×3 k-mesh, bands at 1 k-point) to 2.9 min (96 atoms, 6 k-points, bands at 12 k-points, cell with vacuum) on 16 vCPUs (Intel Xeon), summing to 12 min.", "r²SCAN+rVV10 single point with band energies (32 atoms, 8 k-points, bands at 1 k-point): 20 s on 4 vCPUs (Intel Xeon).", "HSE06 single point (32 atoms, 8 k-points): 25 s on 32 vCPUs (Intel Xeon).", "HSE06 single point, 6 runs (cell with vacuum): from 64 s (32 atoms, 4 k-points) to 4.8 min (64 atoms, 4 k-points) on 16 vCPUs (Intel Xeon), summing to 18 min.", "Together these used 20 vCPU-hours.", "These runs were for 6 cuts of its faces together."]}}